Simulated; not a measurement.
{"formula": "Sr3Al2Si2", "space_group": "Immm", "property": "Seebeck coefficient against doping and temperature", "of": {"carriers": "electrons"}, "method": {"name": "Boltzmann equation at a constant relaxation time, on r²SCAN's bands with spin–orbit coupling", "program": "The DFT code and BoltzTraP2 26.3.1", "known_error": "In our tests on six undoped semimetals at 300 K, it had the wrong sign in four, and missed the measured coefficients by 9 to 177 μV/K. In later tests with the DFT code on ScAs and WSi₂, whose bands overlap by over 1 eV, it had the right signs, and missed their small coefficients by up to 7 μV/K. Our only test on a doped crystal whose bands overlap by over 0.1 eV in r²SCAN was Cu₃SbSe₄, which is really a semiconductor, and there it missed measured coefficients by up to 340 μV/K. Our checks add no k-points between the lines that a note describes, so a value can occasionally be off by several times what they show, above all where many bands cross near an edge, as in a supercell."}, "notes": ["Each mass is that of one parabolic band with as many electrons and the same conductivity or Seebeck coefficient. Those are of the electrons alone, and count the undoped crystal's own among them. The Seebeck mass is null where no such band was found.", "The values without an axis are for grains of all orientations side by side.", "While one sign of carrier conducts, the coefficient depends on how the relaxation time changes with energy, and not on its length. The second set of values has scattering in proportion to the density of states, which in doped crystals missed measurements by more, nearly always falling short, and sometimes had the wrong sign. Among undoped semimetals it had the measured sign in CoSi, NbP, NbAs, TaAs and ScAs, but on r²SCAN's bands not in Fe₂VAl.", "Doping only moves the Fermi level in the static crystal's bands, which is crude at 10²¹ per cm³. Phonon drag and polarons are left out, and whether the crystal can be so doped or so heated isn't calculated."], "caution": "Some of these results are doubtful; see the notes after them.", "values": {"net_doping_per_cm3": [1e+18, 1e+19, 1e+20, 1e+21], "seebeck_coefficient_microvolt_per_K": {"300 K": [-2, -2, -2, -1], "600 K": [-5, -5, -5, -3], "900 K": [-9, -9, -9, -7]}, "seebeck_coefficient_with_scattering_by_density_of_states_microvolt_per_K": {"300 K": [-10, -10, -9, -3], "600 K": [-9, -9, -9, -3], "900 K": [-6, -6, -6, -1]}, "seebeck_coefficient_by_axis_microvolt_per_K": {"a": {"300 K": [-9, -9, -8, -6], "600 K": [-18, -18, -17, -12], "900 K": [-25, -25, -24, -18]}, "b": {"300 K": [9, 9, 8, 8], "600 K": [14, 14, 14, 15], "900 K": [16, 16, 16, 17]}, "c": {"300 K": [-10, -10, -10, -12], "600 K": [-26, -25, -25, -25], "900 K": [-44, -44, -44, -52]}}, "conductivity_over_relaxation_time_1e18_per_ohm_m_s": {"300 K": [110, 110, 110, 110], "600 K": [110, 110, 110, 110], "900 K": [110, 110, 110, 110]}, "conductivity_over_relaxation_time_by_axis_1e18_per_ohm_m_s": {"a": {"300 K": [190, 190, 190, 210], "600 K": [190, 190, 190, 210], "900 K": [190, 190, 190, 210]}, "b": {"300 K": [140, 140, 130, 120], "600 K": [140, 140, 130, 120], "900 K": [130, 130, 130, 120]}, "c": {"300 K": [11, 11, 11, 13], "600 K": [11, 11, 11, 13], "900 K": [11, 11, 12, 14]}}, "undoped_seebeck_coefficient_microvolt_per_K": {"300 K": -2, "600 K": -5, "900 K": -9}, "undoped_seebeck_coefficient_with_scattering_by_density_of_states_microvolt_per_K": {"300 K": -10, "600 K": -9, "900 K": -6}, "undoped_seebeck_coefficient_by_axis_microvolt_per_K": {"a": {"300 K": -9, "600 K": -18, "900 K": -25}, "b": {"300 K": 9, "600 K": 14, "900 K": 16}, "c": {"300 K": -10, "600 K": -26, "900 K": -44}}, "undoped_conductivity_over_relaxation_time_1e18_per_ohm_m_s": {"300 K": 110, "600 K": 110, "900 K": 110}, "undoped_conductivity_over_relaxation_time_by_axis_1e18_per_ohm_m_s": {"a": {"300 K": 190, "600 K": 190, "900 K": 190}, "b": {"300 K": 140, "600 K": 140, "900 K": 130}, "c": {"300 K": 11, "600 K": 11, "900 K": 11}}, "undoped_carriers_of_each_sign_per_cm3": {"300 K": 2.2e+21, "600 K": 2.2e+21, "900 K": 2.2e+21}, "fermi_level_above_the_conduction_band_bottom_eV": {"300 K": [0.69, 0.69, 0.7, 0.79], "600 K": [0.69, 0.69, 0.7, 0.79], "900 K": [0.69, 0.69, 0.7, 0.79]}, "conductivity_mass_in_electron_masses": {"300 K": [1.2, 1.2, 1.2, 1.4], "600 K": [1.2, 1.2, 1.3, 1.4], "900 K": [1.3, 1.3, 1.3, 1.4]}, "seebeck_mass_in_electron_masses": {"300 K": [0.4, 0.4, 0.38, null], "600 K": [0.46, 0.46, 0.44, 0.35], "900 K": [0.53, 0.53, 0.52, 0.54]}, "highest_power_factor_over_relaxation_time_1e10_W_per_m_K2_s": {"300 K": 0.037, "600 K": 0.28, "900 K": 0.86}, "doping_at_that_power_factor_per_cm3": {"300 K": 6e+20, "600 K": 1e+17, "900 K": 1e+17}, "seebeck_coefficient_at_that_power_factor_microvolt_per_K": {"300 K": -2, "600 K": -5, "900 K": -9}, "overlap_of_these_bands_eV": 1.45}, "structure": {"cell": {"a": 4.206, "b": 4.85, "c": 19.185}, "sites": [["Sr", "2a", 0, 0, 0], ["Sr", "4j", 0.5, 0, 0.1848], ["Al", "4i", 0, 0, 0.4331], ["Si", "4j", 0.5, 0, 0.3612]], "relaxed_in": "r²SCAN", "starting_structure": "a measured one from the Crystallography Open Database"}, "ground_state": {"method": "r²SCAN", "program": "dft", "energy_above_hull_meV_per_atom": 0, "magnetic_order": "none"}, "notes_on_the_results": {"notes": ["The undoped crystal's own electrons and holes change the coefficient by 10 μV/K or more up to 10²¹ per cm³ at 300 K, up to 10²¹ at 600 K and up to 10²¹ at 900 K, and the second set's often at heavier doping and lower temperature too. Those values hang on the overlap, and on giving electrons and holes the same relaxation time. r²SCAN can close a real gap. HSE06 gives these bands no gap.", "The bands have an overlap of 1.45 eV, against an overlap of 1.36 eV without spin–orbit coupling. A narrow gap or an overlap can change much with the method, and these results with it.", "Within 0.3 eV of their bottom, the conduction bands have minima at the zone-boundary point k = (0.5, 0.5, 0.5) (2 valleys). Here k is in the reciprocal axes of the conventional cell. Valleys with a barrier of under 15 meV between them count as one. Where two bands cross, the interpolation can make the crossing look like a valley.", "The sums count the calculated bands' states within 1.2 eV of the band edges, with BoltzTraP2's limit on the Fermi function's argument (fd._FD_XMAX) set to 60. For the second set, our script finds the mean squared velocity at each energy in bins of 0.005 meV, on up to eight randomly shifted k-meshes.", "BoltzTraP2 interpolated the bands from 2,713 k-points that symmetry leaves distinct, and misses further points in and around the overlap by about 2 meV. The crystal's lattice planes lie up to 9.6 Å apart, so each k-point near a band edge was put on a line of 16 across the zone, at right angles to those planes. As a check, the sums were repeated with lines of half as many, and with a Fourier series that is smoother from one line to the next, and on a coarser mesh of the interpolated bands, each time with other random shifts. That changes the given tables of Seebeck coefficients and conductivities by 1% or less, with a coefficient's size taken as at least 86 μV/K and at most 500.", "If the real crystal has a gap, even HSE06 may leave it too narrow or closed, since the structure was relaxed without one, which can move the bonds that set it.", "The undoped values hang on the overlap, and the coefficient above all on the assumption that electrons and holes have the same relaxation time.", "The highest power factor is sought among the dopings of 10¹⁷ to 10²¹ per cm³ that give the coefficient the carriers' own sign, and leave the Fermi level within 0.5 eV of the overlap. At 600 and 900 K it is still rising at one of those limits. At 300, 600 and 900 K its coefficient is under 100 μV/K in size, so the carriers' own conduction of heat would leave a poor thermoelectric."]}, "run_times": {"this_property": ["r²SCAN+SOC single point with band energies, 12 runs (7 atoms, 320 k-points): from 16 s (bands at 49 k-points) to 61 s (bands at 239 k-points) on 16 vCPUs, summing to 9.2 min.", "BoltzTraP2, band interpolation and Boltzmann transport, 4 runs (7 atoms, 10 bands): from 67 s to 2.5 min (both of those: 2,713 irreducible k-points) on 4 vCPUs (AMD EPYC), summing to 7.2 min.", "BoltzTraP2, band interpolation and search for valleys (7 atoms, 10 bands, 809 irreducible k-points): 20 s on 4 vCPUs (AMD EPYC).", "Together these used 2.9 vCPU-hours."]}}